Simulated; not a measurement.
{"formula": "C12H32N2O9", "space_group": "C2", "property": "band gap", "method": {"name": "HSE06, without phonons or spin–orbit coupling, but for the values that name the coupling", "program": "dft", "known_error": "In our tests on crystals of molecules or rare-gas atoms, HSE06's gap was 2 to 4.6 eV narrower than our G₀W₀'s and 3.8 narrower than one measured band gap, though 0.3 above one edge of absorption."}, "notes": ["Coordinates of k are in the reciprocal axes of the conventional cell."], "values": {"band_gap_eV": 6.78, "gap_type": "indirect", "valence_top_at": "zone-boundary point k = (1, 0, 0)", "conduction_bottom_at": "zone-boundary point k = (0, 0, 0.5)", "least_direct_gap_eV": 6.94, "least_direct_gap_at": "zone-boundary point k = (0, 0, 0.5)", "band_gap_with_spin_orbit_eV": 6.78}, "structure": {"cell": {"a": 10.014, "b": 7.235, "c": 11.828, "beta": 92.53}, "sites": [["C", "4c", 0.0771, 0, 0.3308], ["C", "4c", 0.1068, 0.5224, 0.8462], ["C", "4c", 0.1836, 0.4337, 0.497], ["C", "4c", 0.186, 0.3873, 0.6227], ["C", "4c", 0.2248, 0.018, 0.3056], ["C", "4c", 0.2459, 0.9981, 0.1783], ["H", "4c", 0.0152, 0.0888, 0.2751], ["H", "4c", 0.0389, 0.1365, 0.9469], ["H", "4c", 0.0421, 0.8576, 0.3202], ["H", "4c", 0.0602, 0.0406, 0.4178], ["H", "4c", 0.0837, 0.3945, 0.6514], ["H", "4c", 0.1001, 0.7871, 0.1438], ["H", "4c", 0.109, 0.4158, 0.0992], ["H", "4c", 0.1179, 0.3404, 0.4482], ["H", "4c", 0.1466, 0.5743, 0.4824], ["H", "4c", 0.159, 0.8558, 0.8197], ["H", "4c", 0.1881, 0.1038, 0.1323], ["H", "4c", 0.2116, 0.8216, 0.0455], ["H", "4c", 0.2175, 0.9245, 0.5381], ["H", "4c", 0.2189, 0.2441, 0.6364], ["H", "4c", 0.2437, 0.66, 0.6749], ["H", "4c", 0.2561, 0.7091, 0.1636], ["O", "2a", 0, 0.052, 0], ["O", "4c", 0.0409, 0.3805, 0.8692], ["O", "4c", 0.0608, 0.684, 0.8375], ["O", "4c", 0.2035, 0.4366, 0.0758], ["O", "4c", 0.2252, 0.9596, 0.8155], ["N", "4c", 0.1996, 0.8178, 0.1315]], "relaxed_in": "r²SCAN+rVV10", "starting_structure": "a measured one from the Crystallography Open Database"}, "ground_state": {"method": "r²SCAN+rVV10", "program": "dft", "energy_above_hull_meV_per_atom": 180, "band_gap_eV": 5.26, "magnetic_order": "none"}, "notes_on_the_results": {"notes": ["Spin–orbit coupling doesn't change the gap in r²SCAN on this structure, and so is taken not to change HSE06's.", "The remaining notes are on the crystal's structure and ground state.", "Its volume ends 6% smaller than in the measured structure from which it began. The calculation leaves out thermal and zero-point expansion."]}, "run_times": {"this_property": ["HSE06 single point with band energies (55 atoms, 16 k-points, bands at 4 k-points): 28 s on 16 vCPUs (AMD EPYC).", "r²SCAN single point, 2 runs (55 atoms): 8 s (24 k-points) and 18 s (100 k-points) on 16 vCPUs (AMD EPYC).", "r²SCAN single point with band energies, 2 runs (55 atoms, 24 k-points): 18 s (bands at 43 k-points) and 25 s (bands at 25 k-points) on 16 vCPUs.", "r²SCAN+SOC single point with band energies (55 atoms, 24 k-points, with a search for the band edges over many further k-points): 67 s on 16 vCPUs (AMD EPYC).", "Together these used 44 vCPU-minutes.", "Of these, the runs added for a study of the band edges with spin–orbit coupling (methods run: r²SCAN, r²SCAN+SOC) used 36 vCPU-minutes.", "A calculation may also rest on runs that weren't added for it."]}}